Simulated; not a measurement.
{"formula": "Sc5Sb2As2", "space_group": "Cmce", "property": "electric field gradients and quadrupole couplings", "method": {"name": "r²SCAN", "program": "dft", "known_error": "In our tests on 74 crystals, none a known magnet or with a U, 83 quadrupole couplings lay typically 10% from the measured ones, but small ones can be far off, and in four salts with nearly degenerate d orbitals Fe's Mössbauer splittings were mostly 1.6 to 3 times too large."}, "notes": ["The gradients are for atoms at rest. Vzz is the tensor's principal value of largest size. A coupling is the size of eQVzz/h, for the isotope's tabulated quadrupole moment Q (Stone, IAEA, INDC(NDS)-0833, 2021). A site's number counts its element's sites in the structure's order.", "Spin–orbit coupling is left out, which can move the gradients at and beside Sb. In our tests it moved some heavy elements' by next to nothing, and Bi's in Bi₂Se₃ by over half.", "The gradients are those of the magnetic state, whose order, uneven filling of the orbitals or slight distortion can give a site a gradient or an asymmetry that the structure's symmetry forbids. Where it makes a site's atoms differ, the largest is given. An NQR line leaves out the hyperfine field of that order, which would split it."], "caution": "Some of these results are doubtful; see the notes after them.", "values": {"sites": {"Sc1": {"Vzz_1e21_V_per_m2": -1.2, "asymmetry": 0.75, "isotope": "45Sc", "quadrupole_coupling_size_MHz": 6.36, "highest_NQR_line_MHz": 1.28}, "Sc2": {"Vzz_1e21_V_per_m2": -1.95, "asymmetry": 0.42, "isotope": "45Sc", "quadrupole_coupling_size_MHz": 10.4, "highest_NQR_line_MHz": 2.18}, "Sb": {"Vzz_1e21_V_per_m2": -6.45, "asymmetry": 0.68, "isotope": "121Sb", "quadrupole_coupling_size_MHz": 84.6, "highest_NQR_line_MHz": 23.6}, "As": {"Vzz_1e21_V_per_m2": -1.15, "asymmetry": 0.47, "Vzz_axis": "along a", "isotope": "75As", "quadrupole_coupling_size_MHz": 8.67, "highest_NQR_line_MHz": 4.49}}}, "structure": {"cell": {"a": 14.094, "b": 7.484, "c": 7.484}, "sites": [["Sc", "4a", 0, 0, 0], ["Sc", "16g", 0.1255, 0.154, 0.3425], ["Sb", "8d", 0.2033, 0, 0], ["As", "8f", 0, 0.1486, 0.6454]], "relaxed_in": "r²SCAN", "starting_structure": "a calculated one from the Alexandria database"}, "ground_state": {"method": "r²SCAN", "program": "dft", "energy_above_hull_meV_per_atom": 60, "magnetic_order": "ferromagnetic"}, "notes_on_the_results": {"notes": ["By Löwdin's projections, As's p orbital along the axis of Vzz holds 1.40 electrons, and the two across it 1.35 each on average. These counts move charge from anions to cations, so they compare only between sites with like neighbours, and to about 0.03 electron. In our tests an imbalance of under 0.2 electron followed the gradient poorly.", "At Sc1, Sc2 and Sb, a coarser mesh of k-points may change the gradient by up to a quarter, or by 0.04 × 10²¹ V/m² where it is small.", "The remaining notes are on the crystal's structure and ground state.", "DFT often gives a metal weak moments that the real one lacks, so this one's may not be real."]}, "run_times": {"this_property": ["r²SCAN single point with electric field gradients, 2 runs (18 atoms, spin-polarised): 1.7 min (300 k-points) and 1.9 min (560 k-points) on 16 vCPUs (Intel Xeon).", "r²SCAN single point (18 atoms, 288 k-points, spin-polarised): 1.7 min on 16 vCPUs (Intel Xeon).", "Together these used 85 vCPU-minutes."]}}